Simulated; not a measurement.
{"formula": "Mg2Ta2Ir3", "space_group": "R-3m", "property": "relaxed structure and formation energy", "method": {"name": "r²SCAN", "program": "dft", "known_error": "On alloys and other crystals with few anions or none in our tests, it missed measured formation enthalpies by 0.05 eV per atom and volumes by 1.5% on average. Its competing phases and elements may have used any of our builds. Put on one zero, their energies agreed within 0.13 meV per atom in nine of ten, but about one magnetic run in fifty ended in another state."}, "notes": ["A learned potential took the relaxation's first steps, and DFT finished it. No distortion of lower symmetry was looked for, except any that an order of spins or orbitals brings, so the crystal may be unstable against one.", "The values with spin–orbit coupling rest on a further run, with no atom moved. All the others leave it out.", "The hull is built from a list of measured and predicted phases of these elements, in the same method. Most of those were relaxed by a learned potential and then loosely by DFT, which in a few left the potential's cell as it was.", "In our tests the cohesive energies of 22 transition metals missed by 0.4 eV per atom on average, and a compound carries its elements' errors in proportion.", "The states at the Fermi level are averaged over about 0.1 eV.", "A label such as Ir1 counts that element's sites, in the structure's order.", "The formation energy is relative to hcp Mg, bcc Ta and fcc Ir.", "Our list of phases has no other structure of this formula, so none was compared."], "structure": {"cell": {"a": 4.435, "c": 21.696}, "sites": [["Mg", "6c", 0, 0, 0.1323], ["Ta", "6c", 0, 0, 0.3829], ["Ir", "3a", 0, 0, 0], ["Ir", "6c", 0, 0, 0.2616]], "relaxed_in": "r²SCAN", "before_relaxation": {"source": "a calculated one from the Alexandria database", "space_group": "R-3m", "cell": {"a": 4.464, "c": 21.828}, "sites": [["Mg", "6c", 0, 0, 0.1325], ["Ta", "6c", 0, 0, 0.3831], ["Ir", "3a", 0, 0, 0], ["Ir", "6c", 0, 0, 0.2615]]}}, "values": {"formation_energy_eV_per_atom": -0.56, "energy_above_hull_meV_per_atom": 50, "cohesive_energy_eV_per_atom": 6.37, "band_gap_eV": 0.0, "states_at_fermi_level_per_eV_per_atom": 0.31, "unenhanced_sommerfeld_coefficient_mJ_per_K2_per_mol_of_atoms": 0.74, "density_g_per_cm3": 13.31, "volume_Å3_per_atom": 17.6, "magnetic_order": "none", "formation_energy_with_spin_orbit_eV_per_atom": -0.563, "band_gap_with_spin_orbit_eV": 0.0, "states_at_fermi_level_with_spin_orbit_per_eV_per_atom": 0.32, "dimensions_of_bonding": 3, "is_polar": false, "nearest_neighbours_Å": {"Ta–Ir": 2.61, "Mg–Ir": 2.81}, "neighbours": {"Mg": "5 Ir (1 at 2.81, 1 at 2.87 and 3 at 2.88 Å), 3 Mg at 2.96 Å and 3 Ta at 3.13 Å", "Ta": "7 Ir (3 at 2.61, 1 at 2.63 and 3 at 2.78 Å), 3 Mg at 3.13 Å and 3 Ta at 3.34 Å", "Ir1": "6 Ta at 2.78 Å, 2 Mg at 2.87 Å and 6 Ir at 3.00 Å", "Ir2": "4 Ta (3 at 2.61 and 1 at 2.63 Å), 4 Mg (1 at 2.81 and 3 at 2.88 Å) and 3 Ir at 3.00 Å"}, "lowest_mixture_of_other_formulas": [{"formula": "MgTaIr2", "space_group": "I4/mmm", "share_of_atoms": 0.764, "formation_energy_eV_per_atom": -0.676, "structure_is_from": "OQMD"}, {"formula": "Ta3Ir", "space_group": "Pm-3n", "share_of_atoms": 0.126, "formation_energy_eV_per_atom": -0.542, "structure_is_by_analogy": true}, {"formula": "Mg44Ir7", "space_group": "F-43m", "share_of_atoms": 0.11, "formation_energy_eV_per_atom": -0.228, "structure_is_from": "the Materials Project"}], "energy_above_that_mixture_meV_per_atom": 50}, "notes_on_the_results": {"notes": ["No lower state came from starting with parallel or opposed spins."]}, "run_times": {"relaxation_and_ground_state": ["The learned potential PET-MAD, first guess at the structure, which DFT may not use (7 atoms): 11 s on 4 vCPUs (AMD EPYC).", "r²SCAN single point, 7 runs: from 6 s (7 atoms, 256 k-points, light settings) to 17 s (14 atoms, 128 k-points, spin-polarised, light settings) on 4 vCPUs (AMD EPYC), summing to 72 s.", "r²SCAN single point, 2 runs (14 atoms, 128 k-points, spin-polarised, light settings): 12 to 13 s each on 16 vCPUs (AMD EPYC).", "r²SCAN relaxation (7 atoms, 338 k-points, 6 steps): 15 s on 4 vCPUs (AMD EPYC).", "r²SCAN relaxation (7 atoms, 864 k-points, 5 steps): 10 s on 16 vCPUs (AMD EPYC).", "r²SCAN single point with band energies (7 atoms, 392 k-points, bands at 180 k-points): 20 s on 4 vCPUs (AMD EPYC).", "r²SCAN single point with density of states (7 atoms, 196 k-points, 1,568-point k-mesh for the density of states): 13 s on 4 vCPUs (AMD EPYC).", "r²SCAN+SOC single point with density of states (7 atoms, 196 k-points, 1,568-point k-mesh for the density of states): 13 s on 16 vCPUs (AMD EPYC).", "Together these used 22 vCPU-minutes."]}}